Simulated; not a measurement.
{"formula": "NiInTeO6", "space_group": "P4_2nm", "property": "lattice thermal conductivity", "of": {"temperature_K": 600}, "method": {"name": "the phonons' Boltzmann equation with three-phonon, four-phonon and isotope scattering but none by spins, and wave-like tunnelling between branches, on forces from r²SCAN+U", "program": "The DFT code, phono3py 4.13 and FourPhonon 1.3, with our own scripts for the force constants", "known_error": "In our test of r²SCAN near 300 K on 44 crystals that are bonded in three dimensions, it lay typically 13% above single crystals' measured values and 50% above polycrystals', and one in ten was off by a factor of 2. None of those was a metal or a magnet, or held hydrogen."}, "notes": ["The crystal is taken as perfectly ordered, and any mixing of its elements on one kind of site, as in a solid solution, would usually lower the conductivity, and greatly if their masses differ widely.", "The conductivity is a mean over directions, for the perfect lattice as it is at 0 K, whether or not that survives to this temperature.", "The force constants were fitted to the forces in 40 randomly displaced supercells, without the long-range forces of Born charges, for which the crystal's gap in r²SCAN+U is too narrow.", "The strongest bonds set the cubic forces' share, which says little of a loosely held atom.", "The carriers' medians are weighted by the heat that each mode carries, and that of the free path needn't be the product of the other two. These medians follow whichever modes still carry the heat, so more scattering can raise them.", "Branches are counted from the lowest at each wavevector.", "The phonons' mesh has 405 wavevectors, and a listed mode's share of the heat is that of all its equivalent wavevectors together. The modes nearest Γ also stand for the longer waves that the mesh misses, so their shares, and those of the lowest frequencies, depend on the mesh.", "Tunnelling between branches is in the conductivity, and is left out of the shares of the heat and of the medians.", "The heat capacity and the diffusivity too are the vibrations' alone.", "Wavevectors q are in the reciprocal axes of the conventional cell.", "The values leave out spin–orbit coupling.", "The remaining notes are on the crystal's structure and ground state.", "In our tests on oxides, the gap in r²SCAN with a U missed measured ones by 0.5 eV on average, and was about as often too wide as too narrow.", "r²SCAN+U can choose the wrong magnetic order, or give one to a crystal that really has none."], "caution": "The crystal's structure or ground state is in some doubt; see the notes after the results.", "structure": {"cell": {"a": 4.724, "c": 9.162}, "sites": [["Ni", "2a", 0, 0, 0], ["In", "2a", 0, 0, 0.3336], ["Te", "2a", 0, 0, 0.6661], ["O", "4c", 0.1776, 0.1776, 0.8349], ["O", "4c", 0.196, 0.196, 0.5166], ["O", "4c", 0.2053, 0.2053, 0.1597]], "relaxed_in": "r²SCAN+U (U = 2.4 eV on Ni)", "starting_structure": "a calculated one from the Alexandria database"}, "values": {"conductivity_W_per_m_K": 4.1, "conductivity_by_axis_W_per_m_K": {"a": 4.2, "b": 4.2, "c": 4.1}, "isotopically_pure_conductivity_W_per_m_K": 4.2, "conductivity_in_100_nm_grains_W_per_m_K": 3.5, "conductivity_by_axis_within_one_100_nm_grain_W_per_m_K": {"a": 3.6, "b": 3.6, "c": 3.4}, "frequency_below_which_heat_is_carried_in_100_nm_grains_cm-1": {"50%": 93, "90%": 235}, "percent_of_heat_by_the_lowest_three_branches_in_100_nm_grains": 56, "lattice_thermal_diffusivity_mm2_per_s": 1.2, "isochoric_heat_capacity_MJ_per_m3_K": 3.36, "heat_carriers": {"median_free_path_nm": 10, "median_speed_km_per_s": 3.0, "median_lifetime_ps": 3.2, "percent_of_heat_capacity_that_carries_half_the_heat": 1.7}, "frequency_below_which_heat_is_carried_cm-1": {"50%": 86, "90%": 212}, "percent_of_heat_by_frequency_cm-1": {"0 to 50": 18, "50 to 100": 42, "100 to 150": 23, "150 to 200": 5, "200 to 250": 4, "250 to 300": 2, "over 300": 5}, "percent_of_heat_by_branch": {"1": 23, "2": 18, "3": 20, "4": 7, "5": 10, "6": 4, "7 to 54": 18}, "modes_that_carry_the_most_heat": [{"branch": 3, "at": "q = (1/9, 0, 0)", "equivalent_wavevectors": 4, "frequency_cm-1": 44, "speed_km_per_s": 5.5, "lifetime_ps": 14, "percent_of_heat": 4.5}, {"branch": 3, "at": "q = (0, 0, 1/5)", "equivalent_wavevectors": 2, "frequency_cm-1": 55, "speed_km_per_s": 7.5, "lifetime_ps": 14, "percent_of_heat": 3.8}, {"branch": 1, "at": "q = (1/9, 0, 1/5)", "equivalent_wavevectors": 8, "frequency_cm-1": 38, "speed_km_per_s": 3.5, "lifetime_ps": 18, "percent_of_heat": 3.7}, {"branch": 3, "at": "q = (1/9, 0, 1/5)", "equivalent_wavevectors": 8, "frequency_cm-1": 65, "speed_km_per_s": 5.8, "lifetime_ps": 4.8, "percent_of_heat": 2.9}, {"branch": 2, "at": "q = (1/9, 1/9, 1/5)", "equivalent_wavevectors": 8, "frequency_cm-1": 54, "speed_km_per_s": 4.5, "lifetime_ps": 7.1, "percent_of_heat": 2.2}, {"branch": 1, "at": "q = (2/9, 1/9, 1/5)", "equivalent_wavevectors": 16, "frequency_cm-1": 52, "speed_km_per_s": 3.8, "lifetime_ps": 5.5, "percent_of_heat": 2.1}, {"branch": 5, "at": "q = (1/9, 0, 2/5)", "equivalent_wavevectors": 8, "frequency_cm-1": 113, "speed_km_per_s": 6.2, "lifetime_ps": 3.9, "percent_of_heat": 2.0}, {"branch": 2, "at": "q = (2/9, 1/9, 0)", "equivalent_wavevectors": 8, "frequency_cm-1": 52, "speed_km_per_s": 4.7, "lifetime_ps": 5.8, "percent_of_heat": 1.7}], "heat_capacity_weighted_anharmonic_linewidth_percent_of_frequency": 3.1, "cubic_forces_at_classical_thermal_displacements_percent_of_harmonic": 21, "four_phonon_percent_of_heat_carrying_phonons_scattering": 8, "tunnelling_percent_of_conductivity": 13}, "ground_state": {"method": "r²SCAN+U", "program": "dft", "energy_above_hull_meV_per_atom": 99, "magnetic_order": "antiferromagnetic"}, "notes_on_the_results": {"notes": ["The forces are those of the antiferromagnetic state that was calculated, at 0 K. Its spins or orbitals then have less symmetry than the crystal, so the fit averages the force constants over their domains, and misses the harmonic forces by 3.1%. Heat that the spins carry is left out, and so is their scattering of phonons. That scattering would lower the lattice's part, above all where the spins are disordered. In our test at 300 K, MnF₂, MnO and MnTe, and NiO and Fe₂O₃ with a U, came out at 0.7 to 1.4 times their measured conductivities, but Cr₂O₃ at 3.4 times.", "The conductivity would be 8% higher without four-phonon scattering, and unchanged in the relaxation-time approximation.", "Our own correction for the longest sound waves, which phono3py's mesh samples poorly, gives 9% of the conductivity.", "The grains' walls are taken to scatter every phonon. The conductivity in grains includes 0.52 W/(m K) of tunnelling, which was calculated again with the walls' scattering added to the modes' widths. The values by axis within one grain include tunnelling.", "Tunnelling isn't calculated again for the mean values without four-phonon scattering and with one isotope of each element, but is held at 0.52 W/(m K).", "By the fitted force constants, the lowest optical mode at Γ is 85 cm⁻¹, moving the atoms mostly perpendicular to c, with 63% of its kinetic energy on In, 23% on Te and 12% on O; and the lowest mode of the waves that double the cell, at Z, is 42 cm⁻¹, moving the atoms mostly perpendicular to c, with 33% of its kinetic energy on In, 32% on Te, 24% on O and 12% on Ni. A mode can be low because its atoms are heavy, so these shares needn't show which atom is held most loosely. But a separate calculation by frozen waves gave 22 cm⁻¹ for the lowest mode of the waves that double the cell. So at least one of the two calculations is off there, and the conductivity may be too.", "A separate calculation of its harmonic spectrum, by frozen waves, found no imaginary mode at its own wavevectors.", "The remaining notes are on the crystal's structure and ground state.", "The ground state's band edges weren't searched for again with spin–orbit coupling, so its gap with that may be too wide."]}, "run_times": {"this_property": ["Drawing of randomly displaced supercells: 3 s on 4 vCPUs (Intel Xeon).", "r²SCAN+U single point, 44 runs (spin-polarised): from 2.5 min (108 atoms, 18 k-points) to 17 min (180 atoms, 32 k-points) on 16 vCPUs (AMD EPYC), summing to 4.7 h.", "phono3py and FourPhonon, phonon Boltzmann transport with three-phonon scattering and randomly sampled four-phonon processes, after a fit of force constants to given forces (18 atoms, 405 three-phonon q-points): 2.5 min on 16 vCPUs (AMD EPYC).", "Together these used 76 vCPU-hours."]}}